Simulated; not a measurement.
{"formula": "La(CO3)F", "space_group": "P-62m", "property": "point defect", "of": {"defect": "F on O's site", "site": ["O", "6i", 0.6853, 0, 0.2715]}, "method": {"name": "r²SCAN supercell at one k-point, searched from several starting structures in PBEsol, corrected for its size, and set against HSE06's band edges", "program": "VASP 6.6.1, with our DFT code for the band edges and the permittivity, and pydefect 0.10.1 for the correction", "known_error": "This sort of defect wasn't checked systematically, but donors' levels deeper than 0.1 eV were 0.4 eV from measured ones on average, and anion vacancies' 0.6 eV; formation energies were 0.5 eV off for Schottky and Frenkel pairs, nearly all in halides, and a like calculation of neutral oxygen vacancies was 0.8 eV off."}, "notes": ["Charges from +1 to −1 were calculated, in a supercell of 108 atoms whose images lie 9.8 Å apart. There, at one mean-value k-point, away from Γ, VASP relaxed twelve defect structures with PBEsol, and then, with r²SCAN, the best at each charge that the defect held. A relaxation stops, often at its first step in the second functional, once it is predicted to gain under 4 meV more in the first or 8 meV in the second, and that gain is counted. One that runs out of steps may have up to 50 meV left. The size correction (after Kumagai and Oba) uses a static permittivity of 12.6 to 13.6 by axis. Of two sites it is on the one that is lowest at a charge of +1, by 0.06 eV in PBEsol. Its other charges were started only there, and on another site its levels may differ.", "Only the nearest neighbours are listed, so longer bonds may be left out.", "The remaining notes are on the crystal's structure and ground state.", "The gap in r²SCAN is typically 20 to 30% too narrow, by our tests."], "caution": "Some of these results are doubtful; see the notes after them.", "values": {"stable_charges": null, "transition_levels": null, "formation_energy_with_fermi_level_at_valence_band_top_eV": null, "formation_energy_with_fermi_level_in_mid_gap_eV": null}, "structure": {"cell": {"a": 7.254, "c": 4.922}, "sites": [["La", "3f", 0.3271, 0, 0], ["C", "3g", 0.6015, 0, 0.5], ["O", "3g", 0.4231, 0, 0.5], ["O", "6i", 0.6853, 0, 0.2715], ["F", "1a", 0, 0, 0], ["F", "2c", "1/3", "2/3", 0]], "relaxed_in": "r²SCAN", "starting_structure": "a calculated one from the Materials Project"}, "ground_state": {"method": "r²SCAN", "program": "our DFT code", "energy_above_hull_meV_per_atom": 0, "magnetic_order": "none"}, "notes_on_the_results": {"notes": ["The band edges are HSE06's, by our DFT code, 6.8 eV apart. Aligned by the mean electrostatic potential, HSE06's valence-band top lies 0.85 eV below r²SCAN's, and its conduction-band bottom 1.06 eV above r²SCAN's, whose gap is 4.93 eV with the supercell's settings. Unless it is said below, a deep level stays put while those edges move, so its depth changes by that edge's shift.", "The defect's levels aren't settled, since at a charge of 0 and −1 the whole cell rearranged. Started from the same rearrangement, the perfect supercell falls by 0.46 eV in PBEsol, so at the search's rough settings the crystal itself isn't stable.", "The study goes on without counting those runs of the defect, so none of the numbers below is settled. That leaves no calculated state at a charge of 0 and −1, though one there may be stable. It may lie far lower, so any formation energy below may be far too high, and any charge beyond those that were calculated is a guess. Started from the distortion around one of the defect's states, the perfect supercell falls by 0.46 eV in PBEsol, and each state's energy may hold a gain of that kind. As the Fermi level rises through the gap, the defect's charge goes from +1 to 0. (+1/0) isn't settled: at a charge of 0, a state that holds its electron may be missing. It isn't known whether the defect can turn negative.", "At a charge of +1, it has 1 C at 1.40 Å, where O had 1 C at 1.28 Å.", "Formation energy, not settled: 2.07 eV with the Fermi level in mid-gap (−1.35 eV at the valence-band top and 5.30 eV or less at the conduction-band bottom), under the conditions of growth that favour the defect most, with chemical potentials, counted from the elements at 0 K, of −3.29 eV for F and −2.05 eV for O, in equilibrium with elemental C, solid LaF₃ from the Materials Project and solid CO₂ from the Materials Project. Under the conditions that favour it least, it costs 1.12 eV more. Where the energy is below zero, the defect would form until it had moved the Fermi level.", "At a charge of 0 and −1 at least one starting structure didn't settle, or rearranged the whole cell, and is left out. Much of the conduction-band bottom lies on La, whose 4f levels r²SCAN misplaces, so the defect's levels are less sure than usual. Not every starting structure settled in the search for a distortion that traps an electron at a charge of +1, so a lower state at a charge of 0 may have been missed.", "These further numbers aren't settled. States at a charge of 0 and −1 aren't counted, since the whole cell rearranged. If they are counted, then by r²SCAN's own states, at +1, 0 and −1, (+1/−1) lies 3.19 eV below the conduction-band bottom, the metastable (+1/0) lies 3.15 eV below the conduction-band bottom and the uncounted state at a charge of 0 misses being stable by 0.04 eV. A rearranged cell's energy may include the 0.46 eV that the perfect supercell gains too. At a charge of 0 the search for a trapped electron found one that is bound by 3.24 eV, but its atoms hadn't come to rest. The distortion that traps the electron costs 2.52 eV, so that its light would peak at 1.08 eV."]}, "run_times": {"this_property": ["Our DFT code, r²SCAN single point (18 atoms, 80 k-points): 11 s on 4 vCPUs (AMD EPYC).", "Our DFT code, HSE06 single point with band energies (18 atoms, 36 k-points, bands at 2 k-points): 55 s on 16 vCPUs (AMD EPYC).", "Our DFT code, r²SCAN single point with band energies (18 atoms, 96 k-points, bands at 4 k-points): 11 s on 4 vCPUs (AMD EPYC).", "Our DFT code, r²SCAN DFPT Γ-point phonons, permittivity and Born charges with their ground state (18 atoms, 80 k-points, further k-points of its own for the field's response): 50 s on 16 vCPUs (AMD EPYC).", "pydefect, finite-size charge corrections, 26 runs: 2 to 5 s each on 4 vCPUs, summing to 75 s.", "Its runs, timed or not, include those on the perfect crystal, and any on an element, but not those behind its hull of competing phases."]}}